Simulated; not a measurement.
{"material": "amorphous Si₇₂Al₂₈ oxide", "nominal_atomic_percent": {"Al": 9.79, "O": 65.03, "Si": 25.17}, "how_its_cells_were_made": "The learned potential PET-MAD-S 1.6 cooled 6 melts of about 102 atoms (starting temperature 4100 to 4500 K) at 90 to 99 K/ps, with its pressure corrected to DFT's, to 45% of their starting temperature, and then to 300 K in a few ps. VASP, in r²SCAN+rVV10 without spin, then relaxed each glass's atoms and volume at 0 K. Springs kept the hot anions from pairing. So fast a quench leaves more disorder than a real glass has, and the composition may really crystallise or unmix.", "cell": "Number 4 of 6. One cell's values scatter about the glass's.", "atoms_in_the_cell": {"Al": 10, "O": 67, "Si": 26}, "structure": {"method": "A learned potential's quench, last relaxed in r²SCAN+rVV10 by our DFT code.", "cubic_cell_side_angstrom": 11.214, "positions_angstrom": {"Al": [[2.61, 9.78, 8.11], [2.71, 3.01, 10.56], [9.44, 5.22, 10.98], [5.64, 7.05, 10.56], [7.35, 4.01, 5.96], [7.0, 6.23, 3.97], [4.38, 9.33, 10.06], [1.88, 2.03, 7.51], [2.62, 3.77, 4.99], [0.58, 9.98, 2.31]], "O": [[8.41, 9.0, 1.01], [4.34, 3.3, 10.11], [2.25, 5.8, 8.49], [1.75, 3.15, 9.04], [8.59, 8.59, 9.12], [11.12, 4.72, 7.94], [4.28, 7.95, 0.19], [5.74, 1.0, 6.79], [6.82, 7.27, 7.63], [10.93, 8.65, 8.02], [7.41, 11.1, 5.1], [2.59, 1.21, 11.05], [0.38, 1.22, 7.37], [10.95, 4.37, 10.76], [7.19, 9.96, 7.46], [6.7, 2.63, 4.9], [8.8, 4.95, 9.33], [1.99, 3.69, 6.71], [2.07, 3.95, 0.62], [10.74, 5.38, 4.7], [11.21, 5.11, 2.01], [6.02, 6.98, 5.16], [9.68, 2.47, 8.65], [2.21, 9.85, 6.47], [9.9, 10.93, 8.86], [10.64, 0.08, 2.16], [8.98, 0.77, 6.81], [9.35, 9.43, 6.04], [1.35, 3.85, 3.86], [3.03, 2.05, 4.89], [9.04, 4.19, 6.76], [4.7, 6.07, 9.57], [5.03, 1.58, 0.69], [0.46, 8.15, 5.55], [3.29, 0.7, 2.39], [4.13, 6.97, 2.74], [1.72, 10.54, 9.39], [1.63, 6.46, 3.44], [4.36, 10.34, 8.46], [5.11, 0.57, 4.22], [3.54, 5.26, 4.79], [0.03, 0.81, 10.87], [9.6, 6.87, 6.53], [6.25, 4.85, 3.28], [4.65, 2.86, 3.12], [5.66, 1.19, 9.33], [7.91, 7.36, 3.07], [0.03, 2.58, 1.56], [5.93, 8.97, 2.22], [7.18, 2.53, 2.29], [4.25, 10.45, 0.13], [6.05, 8.59, 9.67], [3.04, 7.98, 4.9], [6.94, 2.91, 10.83], [6.37, 6.99, 0.96], [4.28, 6.76, 7.12], [8.57, 4.33, 0.97], [8.16, 5.23, 4.89], [1.65, 10.28, 0.91], [9.54, 6.86, 0.21], [1.46, 9.87, 3.82], [3.37, 1.32, 7.79], [3.21, 8.26, 9.0], [6.15, 4.85, 6.79], [10.59, 9.15, 10.66], [10.89, 8.51, 1.96], [8.97, 1.62, 0.68]], "Si": [[0.48, 3.99, 0.92], [10.41, 8.29, 6.51], [10.11, 1.05, 7.96], [3.12, 6.62, 4.03], [7.35, 8.18, 1.85], [10.5, 1.23, 1.08], [0.61, 5.2, 3.48], [3.6, 6.7, 8.57], [1.47, 4.47, 8.1], [6.23, 0.97, 5.27], [3.89, 1.51, 3.66], [7.97, 2.86, 0.89], [8.27, 10.59, 6.38], [1.8, 9.03, 5.13], [9.55, 5.5, 5.71], [5.8, 6.44, 6.64], [5.5, 2.29, 10.52], [4.79, 0.68, 8.08], [3.79, 0.57, 0.85], [10.03, 9.36, 9.18], [9.93, 8.31, 0.71], [1.39, 11.17, 10.83], [7.16, 8.63, 8.41], [9.68, 4.05, 8.37], [6.18, 3.29, 3.26], [4.91, 7.82, 1.67]]}}, "density": {"method": "The volume that VASP's r²SCAN+rVV10 gave after the learned potential's quench.", "known_error": "It was 4% from the measured density (root mean square) in 45 oxide glasses and dense films.", "g_per_cm3": 2.44}, "thermal_conductivity": {"method": "Calculated by the harmonic theory of Allen and Feldman, in r²SCAN+rVV10 without spin, by our plane-wave PAW DFT code. That relaxed the cell's atoms again at its volume, to 0.003 eV/Å, and found its force constants by perturbation theory, at 500 eV and Γ. They were interpolated to 4×4×4 wavevectors, with the long-ranged forces of the Born charges. A mode's diffusivity sums its couplings to the others by the heat flux, and we gave that sum's delta function a Gaussian's standard deviation of 1.5 meV, which is four spacings of the lower half of the modes. The modes have Bose–Einstein statistics, and the structure is frozen at every temperature. Anharmonicity, the long free paths of sound waves, any electrons' heat and a film's interfaces are left out.", "known_error": "It usually reads low, and it failed its check on films. For about 55 bulk oxide glasses at room temperature, it gave a median 0.8 of the measured value, and 0.65 to 1.1 for eight in ten. About a quarter of those were measured as diffusivities, which we multiplied by our own heat capacities. For 19 oxide and nitride films the median was 0.8 too, but that range was 0.5 to 1.6, and it predicted the changes between one laboratory's films no better than assuming none. In–Zn and In–Ga–Zn oxides read 0.45 to 0.75, and no oxide of Hf or Zr could be checked. Other temperatures are nearly unchecked, and the cold values can be much lower still, as Si₃N₄'s was at 100 K.", "at_300_k_w_per_m_k": 0.935, "along_x_y_and_z_at_300_k_w_per_m_k": [0.96, 0.862, 0.981], "by_temperature_w_per_m_k": {"100 K": 0.444, "150 K": 0.633, "200 K": 0.766, "250 K": 0.862, "300 K": 0.935, "400 K": 1.03, "500 K": 1.1, "600 K": 1.14}}, "dielectric_response": {"method": "Perturbation theory in r²SCAN+rVV10 by our DFT code, on a shifted 2×2×2 mesh, with the ions' part from the harmonic modes at Γ. One soft mode can dominate that part in a cell.", "known_error": "These weren't themselves checked against measurements. In 356 oxide cells both constants were a median 2% above those of a method in VASP, whose static constant erred by about 25% against measured oxides. That one was 1.6 to 1.8 times too high for five of nine films with much La or Zr, and only 0.4 to 0.6 of the four highest measured constants, those of Nb₂O₅, SrTa₂O₆, LaLuO₃ and a bismuth borate.", "electronic_dielectric_constant": 2.31, "static_dielectric_constant": 4.63, "mean_born_charges_e": {"Al": 2.67, "O": -1.63, "Si": 3.17}}, "run_times": ["r²SCAN+rVV10 relaxation, perturbation theory with a field and Allen–Feldman sums in our DFT code (103 atoms): 501 s on 16 vCPUs (AMD EPYC)."]}